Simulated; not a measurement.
{"formula": "Ag2C2O5", "space_group": "P1", "property": "band gap", "method": {"name": "HSE06, without phonons or spin–orbit coupling, but for the values that name the coupling", "program": "dft", "known_error": "In our tests on 80 compounds of Cu or Ag, HSE06 missed the measured gap by 0.35 eV on average, and was usually too narrow."}, "notes": ["Coordinates of k are in the reciprocal axes of the conventional cell."], "caution": "The crystal's structure or ground state is in some doubt; see the notes after the results.", "structure": {"cell": {"a": 3.791, "b": 5.283, "c": 5.696, "alpha": 75.92, "beta": 96.84, "gamma": 88.52}, "sites": [["Ag", "1a", 0, 0, 0], ["Ag", "1a", 0.2675, 0.2363, 0.3981], ["C", "1a", 0.3865, 0.5091, 0.8612], ["C", "1a", 0.6874, 0.7071, 0.5007], ["O", "1a", 0.217, 0.5777, 1.0126], ["O", "1a", 0.4921, 0.7223, 0.6932], ["O", "1a", 0.453, 0.2805, 0.8475], ["O", "1a", 0.7106, 0.9319, 0.3659], ["O", "1a", 0.8074, 0.4953, 0.4831]], "relaxed_in": "r²SCAN", "starting_structure": "a calculated one from the Alexandria database"}, "values": {"band_gap_eV": 3.6, "gap_type": "indirect, but nearly direct", "valence_top_at": "zone-boundary point k = (0, 0, 0.5)", "conduction_bottom_at": "Γ", "least_direct_gap_eV": 3.63, "least_direct_gap_at": "Γ", "band_gap_with_spin_orbit_eV": 3.56}, "ground_state": {"method": "r²SCAN", "program": "dft", "energy_above_hull_meV_per_atom": 80, "band_gap_eV": 2.24, "magnetic_order": "none"}, "notes_on_the_results": {"notes": ["The gap with spin–orbit coupling is HSE06's, less the 0.04 eV that the coupling takes from the gap in r²SCAN on this structure.", "The remaining notes are on the crystal's structure and ground state.", "The crystal's relaxation moved far from the starting structure."]}, "run_times": {"this_property": ["HSE06 single point with band energies (9 atoms, 90 k-points, bands at 6 k-points): 12 s on 16 vCPUs (AMD EPYC).", "r²SCAN+SOC single point with band energies (9 atoms, 90 k-points, with a search for the band edges over many further k-points): 19 s on 16 vCPUs (AMD EPYC).", "Together these used 8.3 vCPU-minutes.", "Of these, the runs added for a study of the band edges with spin–orbit coupling (methods run: r²SCAN+SOC) used 5.1 vCPU-minutes.", "A calculation may also rest on runs that weren't added for it."]}}